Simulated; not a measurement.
{"formula": "Ca2(HF)2(AsF6)(HF2)2F", "space_group": "P4_322", "property": "spin–orbit splittings at the band edges", "method": {"name": "r²SCAN with spin–orbit coupling", "program": "dft", "known_error": "In our tests on 11 semiconductors with no atom heavier than tellurium, r²SCAN's split-off energies were typically 5% under the measured ones (in Carrier and Wei, arXiv:cond-mat/0403409), while its gaps are usually too narrow, and its spin splittings have had only one test against measurement (Sakano et al., arXiv:1205.3005)."}, "notes": ["The bands, and so the gap, were made self-consistent with spin–orbit coupling, with no atom moved.", "The remaining notes are on the crystal's structure and ground state.", "The gap of a halide in r²SCAN is typically 25 to 35% too narrow, by our tests."], "structure": {"cell": {"a": 7.151, "c": 17.485}, "sites": [["Ca", "8d", 0.259, 0.2719, 0.4634], ["As", "4a", 0, 0.2207, 0], ["H", "8d", 0.1101, 0.3677, 0.6268], ["H", "8d", 0.3842, 0.462, 0.3098], ["F", "4b", 0.5, 0.5137, 0], ["F", "8d", 0.0479, 0.1692, 0.2378], ["F", "8d", 0.0491, 0.2211, 0.9031], ["F", "8d", 0.0558, 0.2949, 0.5714], ["F", "8d", 0.1679, 0.3912, 0.0153], ["F", "8d", 0.1687, 0.4367, 0.6784], ["F", "8d", 0.2923, 0.437, 0.3504]], "relaxed_in": "r²SCAN", "starting_structure": "a measured one from the Crystallography Open Database"}, "values": {"r²SCAN_gap_without_the_coupling_eV": 6.44, "r²SCAN_gap_with_the_coupling_eV": 6.44, "valence_top_at": "Γ", "conduction_bottom_at": "Γ", "valence_spin_splitting_meV": 0, "valence_spin_splitting_coefficient_α_eV_Å": "under 0.05", "conduction_spin_splitting_meV": 0, "conduction_spin_splitting_coefficient_α_eV_Å": "under 0.05"}, "ground_state": {"method": "r²SCAN", "program": "dft", "energy_above_hull_meV_per_atom": 0, "magnetic_order": "none"}, "notes_on_the_results": {"notes": ["Without the coupling, neither edge is a threefold level that lies clear of the other bands, so no split-off energy is given.", "Spins at the valence edge: the band's two branches lie within 1 meV of each other. Near Γ they have no splitting that is linear in k, or one with a coefficient under 0.05 eV Å.", "Spins at the conduction edge: the band's two branches lie within 1 meV of each other. Near Γ they have no splitting that is linear in k, or one with a coefficient under 0.05 eV Å."]}, "run_times": {"this_property": ["r²SCAN+SOC single point with band energies (80 atoms, 16 k-points, with a search for the band edges over many further k-points): 6.5 min on 16 vCPUs (AMD EPYC)."]}}